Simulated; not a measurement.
{"formula": "Ti4Nb4Ir", "space_group": "I4/mmm", "property": "electric field gradients and quadrupole couplings", "method": {"name": "r²SCAN", "program": "dft", "known_error": "These runs use's own PAW data, which differ from the ground state's."}, "notes": ["The gradients are for atoms at rest. Vzz is the tensor's principal value of largest size. A coupling is the size of eQVzz/h, for the isotope's tabulated quadrupole moment Q (Stone, IAEA, INDC(NDS)-0833, 2021).", "Spin–orbit coupling is left out, which can move the gradients at and beside Ir. In our tests it moved some heavy elements' by next to nothing, and Bi's in Bi₂Se₃ by over half."], "caution": "Some of these results are doubtful; see the notes after them.", "structure": {"cell": {"a": 9.758, "c": 3.184}, "sites": [["Ti", "8h", 0.3414, 0.3414, 0], ["Nb", "8i", 0.3341, 0, 0], ["Ir", "2a", 0, 0, 0]], "relaxed_in": "r²SCAN", "starting_structure": "a calculated one from the Alexandria database"}, "values": {"sites": {"Ti": {"Vzz_1e21_V_per_m2": 1.1, "asymmetry": 0.31, "isotope": "49Ti", "quadrupole_coupling_size_MHz": 6.59, "highest_NQR_line_MHz": 1.4}, "Nb": {"Vzz_1e21_V_per_m2": 1.77, "asymmetry": 0.95, "isotope": "93Nb", "quadrupole_coupling_size_MHz": 13.7, "highest_NQR_line_MHz": 2.11}, "Ir": {"Vzz_1e21_V_per_m2": 25.2, "asymmetry": 0.0, "Vzz_axis": "along c", "isotope": "191Ir", "quadrupole_coupling_size_MHz": 497, "highest_NQR_line_MHz": 248}}}, "ground_state": {"method": "r²SCAN", "program": "dft", "energy_above_hull_meV_per_atom": 41, "magnetic_order": "none"}, "notes_on_the_results": {"notes": ["By Löwdin's projections in the DFT code, Ir's d orbitals hold 7.98 electrons, and dxy + dx²−y² − (dxz + dyz)/2 − dz² is +0.03, with z along the axis of Vzz. These counts move charge from anions to cations, so they compare only between sites with like neighbours, and to about 0.03 electron. A positive imbalance makes Vzz more positive, but uneven p orbitals, which aren't counted, often outweigh it.", "The gradient at Ir is less sure than the known error says.", "At Ti and Nb, a coarser mesh of k-points may change the gradient by up to a quarter, or by 0.04 × 10²¹ V/m² where it is small.", "Where the asymmetry is near 1, Vzz's sign and axis say little."]}, "run_times": {"this_property": ["r²SCAN single point with electric field gradients (9 atoms, 2,592 k-points): 82 s on 4 vCPUs (Intel Xeon).", "r²SCAN single point with electric field gradients on a coarser k-mesh as a check (9 atoms, 1,280 k-points): 70 s on 4 vCPUs (Intel Xeon).", "r²SCAN single point (9 atoms, 648 k-points): 22 s on 4 vCPUs (AMD EPYC).", "Together these used 12 vCPU-minutes."]}}